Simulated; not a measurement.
{"formula": "W3B2", "space_group": "P4/mbm", "property": "surface energy and work function", "of": {"face": "(1 1 0)", "terminations": ["half a plane of B, with W at 0.44 Å beneath it as cut", "half a plane of B, with W2B2 at 1.00 Å beneath it as cut"]}, "method": {"name": "r²SCAN on a slab", "program": "dft", "known_error": "In our r²SCAN tests, work functions were 0.2 eV too low on average and up to 0.7 (37 faces of 16 crystals), and five elements' mean surface energies within 21% of measurement; compounds' are untested."}, "notes": ["The surface stress is rough: in our test on one face of a metal, it went from 0.8 to 1.9 N/m with the mesh and the thickness.", "The cut leaves half of one plane on each side, and a face that ends in a whole plane can have very different values.", "The cut breaks 37.1 W–B (2.36 to 2.41 Å), 33.4 W–W (2.74 to 3.17 Å) and 1.9 B–B (2.00 Å) bonds per nm², for the two new faces together.", "The slab's two sides differ, so its energy and stress are their means, and any pair of numbers is in the order of the terminations.", "The slab is bare and stoichiometric. A learned potential (PET-OMat) chose its cut and starting positions, from which r²SCAN relaxed it, with its middle held. A reconstruction may have been missed, and no other thickness was tried.", "The values leave out spin–orbit coupling."], "values": {"mean_surface_energy_J_per_m2": 3.19, "work_function_eV": [5.06, 4.99], "mean_tensile_surface_stress_averaged_over_directions_N_per_m": 4.4, "outer_atoms_move_out_from_slab_middle_A": [{"B": -0.29}, {"B": -0.3}]}, "structure": {"cell": {"a": 6.029, "c": 3.158}, "sites": [["W", "2a", 0, 0, 0], ["W", "4h", 0.1688, 0.6688, 0.5], ["B", "4g", 0.3828, 0.8828, 0]], "relaxed_in": "r²SCAN", "starting_structure": "a calculated one, made by putting other elements into a structure from the Materials Project or the Crystallography Open Database and relaxing it with the learned potential PET-OMat", "slab": {"atoms": 60, "thickness_A": 12.8, "surface_cell": {"a": 6.32, "b": 8.53, "gamma": 90.0}}}, "ground_state": {"method": "r²SCAN", "program": "dft", "energy_above_hull_meV_per_atom": 34, "magnetic_order": "none"}, "notes_on_the_results": {"notes": ["Another cut of this face gives 3.24 J/m², as the mean of its two sides."]}, "run_times": {"this_property": ["The learned potential PET-OMat, first guess at the structure, which DFT may not use (10 atoms): 11 s on 4 vCPUs (AMD EPYC).", "The learned potential PET-OMat, screening and relaxations of candidate slabs, 3 runs (at most 112 atoms): from 39 s (1 face) to 4.8 min (11 faces) on 16 vCPUs (AMD EPYC), summing to 6.2 min.", "r²SCAN relaxation in a fixed cell, 4 runs (cell with vacuum): from 23 s (30 atoms, 60 k-points, 6 steps) to 1.7 min (60 atoms, 30 k-points, 7 steps) on 16 vCPUs, summing to 3.4 min.", "r²SCAN single point, 6 runs: from 29 s (10 atoms, 1,782 k-points) to 4.7 min (50 atoms, 63 k-points, cell with vacuum) on 4 vCPUs, summing to 11 min.", "r²SCAN single point, 2 runs: 48 s (20 atoms, 1,008 k-points) and 82 s (60 atoms, 63 k-points, cell with vacuum) on 16 vCPUs (Intel Xeon).", "Together these used 3.9 vCPU-hours.", "These runs were for 4 cuts of its faces together."]}}